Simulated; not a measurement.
{"formula": "MnRh6Zn5", "space_group": "Cmmm", "property": "magnetic moments under pressure", "method": {"name": "r²SCAN, from cells of slightly less and more volume with the shape and atoms relaxed, at 0 K", "program": "dft", "known_error": "In our tests of r²SCAN on three strongly magnetic metals, the net moment's fall with pressure was within 12% of the measured one in two of them, but three times too small in YFe₂, and in 29 crystals whose d ln m/d ln V was 1 or more, another meta-GGA found no magnetic order in half, and typically differed by a factor of two in the rest."}, "notes": ["The remaining notes are on the crystal's structure and ground state.", "r²SCAN can give a metal moments that are too large, or that the real one lacks, and can choose the wrong order."], "values": {"log_moment_slope_with_log_volume": 0.94, "hydrostatic_bulk_modulus_GPa": 191}, "structure": {"cell": {"a": 4.23, "b": 12.673, "c": 5.976}, "sites": [["Mn", "2a", 0, 0, 0], ["Rh", "4l", 0, 0.5, 0.251], ["Rh", "8n", 0, 0.1664, 0.25], ["Zn", "2d", 0, 0, 0.5], ["Zn", "4i", 0, 0.334, 0], ["Zn", "4j", 0, 0.3334, 0.5]], "relaxed_in": "r²SCAN", "starting_structure": "a calculated one from the Alexandria database"}, "ground_state": {"method": "r²SCAN", "program": "dft", "energy_above_hull_meV_per_atom": 0, "magnetic_order": "antiferromagnetic"}, "notes_on_the_results": {"notes": ["With 2% less and more volume (steps of 0.02 in ln V), and the shape and atoms relaxed, in the same magnetic order, the pressure changes by +4.01 and −3.62 GPa, which is a bulk modulus of 191 GPa. Each 1% of volume changes a by 0.33%, b by 0.34% and c by 0.33%.", "The integral of the spin density's size, which is 0.39 μB per atom, changes by −1.88% when squeezed and by +1.87% when stretched, so d ln m/d ln V is 0.94."]}, "run_times": {"this_property": ["r²SCAN relaxation in a fixed cell, 8 runs (24 atoms, 288 k-points, spin-polarised): from 58 s (1 step) to 84 s (3 steps) on 16 vCPUs (Intel Xeon), summing to 8.9 min."]}}